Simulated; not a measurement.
{"formula": "LaHfTaO6", "space_group": "P-31c", "property": "spin–orbit splittings at the band edges", "method": {"name": "r²SCAN with spin–orbit coupling", "program": "dft", "known_error": "In our tests on 11 semiconductors with no atom heavier than tellurium, r²SCAN's split-off energies were typically 5% under the measured ones (in Carrier and Wei, arXiv:cond-mat/0403409), while its gaps are usually too narrow, and its spin splittings have had only one test against measurement (Sakano et al., arXiv:1205.3005)."}, "notes": ["The bands, and so the gap, were made self-consistent with spin–orbit coupling, with no atom moved.", "The crystal has an inversion, which with time reversal keeps every level twofold, so no band's spins are split.", "Coordinates of k are in the reciprocal axes of the conventional cell.", "The remaining notes are on the crystal's structure and ground state.", "In a wide-gap oxide of Ti, V, Nb, Ta, Mo or W, the gap in r²SCAN is typically 0 to 15% below the measured edge of absorption, by our tests."], "values": {"r²SCAN_gap_without_the_coupling_eV": 4.87, "r²SCAN_gap_with_the_coupling_eV": 4.81, "valence_top_at": "M", "conduction_bottom_at": "near k = (0.67, −0.33, 0.08)", "valence_spin_splitting_meV": 0, "valence_spin_splitting_coefficient_α_eV_Å": 0, "conduction_spin_splitting_meV": 0, "conduction_spin_splitting_coefficient_α_eV_Å": 0}, "structure": {"cell": {"a": 5.393, "c": 10.236}, "sites": [["La", "2b", 0, 0, 0], ["Hf", "2c", "1/3", "2/3", 0.25], ["Ta", "2d", "2/3", "1/3", 0.25], ["O", "12i", 0.0122, 0.3745, 0.6424]], "relaxed_in": "r²SCAN", "starting_structure": "a calculated one from the Alexandria database"}, "ground_state": {"method": "r²SCAN", "program": "dft", "energy_above_hull_meV_per_atom": 49, "magnetic_order": "none"}, "notes_on_the_results": {"notes": ["Without the coupling, neither edge is a threefold level that lies clear of the other bands, so no split-off energy is given."]}, "run_times": {"this_property": ["r²SCAN+SOC single point with band energies (18 atoms, 48 k-points, with a search for the band edges over many further k-points): 19 s on 16 vCPUs (AMD EPYC)."]}}